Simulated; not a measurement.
{"formula": "C14H12ClNO3S", "space_group": "P-1", "property": "Bader charges", "method": {"name": "r²SCAN+rVV10, with Bader's analysis of the density", "program": "our DFT code", "known_error": "In our tests on over 100 crystals, our DFT code's and VASP's mean charges of an element differed by 0.01 e in the median, and by about 0.3 e at most, in perchlorates, where our DFT code's match a calculation with all the electrons."}, "notes": ["Sites are numbered by element in the order of the structure's list, and are given only where an element's atoms differ by 0.05 e or more.", "A Bader charge is not an oxidation state: in a salt it's usually smaller, and in an alloy it also counts how the atoms share the space.", "Our own script averages the atoms' charges, and gives any maximum of the density on a bond between two like atoms of a non-metal or metalloid to those atoms.", "The remaining notes are on the crystal's structure and ground state.", "In a crystal of molecules, the gap in r²SCAN+rVV10 was typically 35 to 45% narrower than by G₀W₀ in our tests."], "structure": {"cell": {"a": 6.366, "b": 10.245, "c": 10.66, "alpha": 80.34, "beta": 72.52, "gamma": 83.87}, "sites": [["C", "2i", 0.0075, 0.1699, 0.0239], ["C", "2i", -0.0167, 0.5103, 0.7368], ["C", "2i", 0, 0.3898, 0.8344], ["C", "2i", 0.1548, 0.7054, 0.1389], ["C", "2i", 0.1508, 0.8159, 0.0443], ["C", "2i", 0.1579, 0.2664, 0.9989], ["C", "2i", 0.1575, 0.3783, 0.9041], ["C", "2i", 0.1724, 0.8963, 0.599], ["C", "2i", 0.2432, 0.9916, 0.6532], ["C", "2i", 0.2954, 0.7764, 0.5836], ["C", "2i", 0.3142, 0.4842, 0.8847], ["C", "2i", 0.4333, 0.9621, 0.6937], ["C", "2i", 0.4454, 0.1585, 0.3198], ["C", "2i", 0.4867, 0.7482, 0.6231], ["H", "2i", -0.0122, 0.9163, 0.9024], ["H", "2i", 0.0232, 0.9143, 0.5685], ["H", "2i", 0.1518, 0.0866, 0.6645], ["H", "2i", 0.2767, 0.6919, 0.1931], ["H", "2i", 0.2706, 0.8902, 0.0232], ["H", "2i", 0.2766, 0.2572, 0.0551], ["H", "2i", 0.2356, 0.5836, 0.8715], ["H", "2i", 0.2982, 0.4578, 0.6191], ["H", "2i", 0.2993, 0.1808, 0.2865], ["H", "2i", 0.3732, 0.4751, 0.9718], ["H", "2i", 0.4167, 0.3449, 0.3889], ["H", "2i", 0.458, 0.4767, 0.7987], ["O", "2i", 0.0167, 0.7056, 0.4752], ["O", "2i", 0.1765, 0.4112, 0.2483], ["O", "2i", 0.4036, 0.6117, 0.4097], ["N", "2i", 0.1664, 0.5252, 0.6263], ["S", "2i", 0.214, 0.6571, 0.5098], ["Cl", "2i", 0.523, 0.0777, 0.7643]], "relaxed_in": "r²SCAN+rVV10", "starting_structure": "a measured one from the Crystallography Open Database"}, "values": {"mean_charges_e": {"C": 0.09, "H": 0.11, "O": -1.32, "N": -1.44, "S": 3.16, "Cl": -0.24}, "charges_of_unlike_sites_e": {"C1": -0.04, "C2": 1.51, "C3": -0.05, "C4": -0.03, "C5": -0.04, "C6": -0.03, "C7": 0.0, "C8": 0.0, "C9": 0.02, "C10": -0.2, "C11": -0.03, "C12": 0.04, "C13": 0.04, "C14": 0.01, "H1": 0.05, "H2": 0.09, "H3": 0.11, "H4": 0.07, "H5": 0.05, "H6": 0.06, "H7": 0.03, "H8": 0.51, "H9": 0.11, "H10": 0.04, "H11": 0.12, "H12": 0.05, "O1": -1.37, "O2": -1.21, "O3": -1.39}, "mean_basin_volumes_Å3": {"C": 10.5, "H": 6.0, "O": 17.5, "N": 13.2, "S": 5.7, "Cl": 31.9}}, "ground_state": {"method": "r²SCAN+rVV10", "program": "our DFT code", "energy_above_hull_meV_per_atom": 258, "magnetic_order": "none"}, "notes_on_the_results": {"notes": ["The remaining notes are on the crystal's structure and ground state.", "Its volume ends 7% smaller than in the measured structure from which it began. The calculation leaves out thermal and zero-point expansion."]}, "run_times": {"this_property": ["Our DFT code, r²SCAN+rVV10 single point with Bader charges (64 atoms, 72 k-points): 45 s on 16 vCPUs (AMD EPYC)."]}}